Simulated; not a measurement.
{"formula": "LaNiIr2Al4", "space_group": "R-3m", "property": "orbital make-up of the electronic states", "method": {"name": "r²SCAN, with Löwdin's projections of the states", "program": "our DFT code", "known_error": "In our tests on 61 crystals, our DFT code and VASP agreed within 0.05 eV on a centre and 1 point on a share nine times in ten, but another choice of orbitals often changes a share by 10 to 60% of itself, and typically moves a centre by 0.1 eV, or by 0.3 for an early metal's d and 0.7 for a metal's p."}, "notes": ["Our DFT code projects the states on free atoms' orbitals, made orthogonal by Löwdin's method, and our own script averages over energy, so counts and shares are approximate.", "A shell's centre is the mean energy of the middle 80% of its filled states, over all its element's atoms, and its marks are the means around their 10% and 90% points. Its count includes its share of the bonds, so a formally empty shell has one too.", "Energies are from the Fermi level, and states are counted down to −12 eV, or −17 for La 5d and Al 3p. A shell may have gaps between its marks, so its centre is a mean and needn't be a level. Weight in a distant band can pull a mark far out, and the centre too.", "Densities of states are of both spins, and are converged to about 5%, except beside narrow peaks and in dips. Those at the Fermi level are averaged over about 0.1 eV, so beside a steep edge they take in its tail.", "The rest of the states lies in shells that aren't named, such as most elements' outer s, or in no orbital, as between the atoms. Most metals' empty p shells aren't projected on, so their neighbours' counts and shares take in part of that weight.", "The d shell of La is wide enough to take in part of the neighbours' states, so its weight in the filled states and at the Fermi level can be too high.", "The f shell of La is empty in the free atom, so its count is mixed in from other states, and its weight in the filled states and at the Fermi level depends much on the projection.", "These states are calculated without spin–orbit coupling, which would split Ir 5d."], "values": {"filled_shells": {"La 5d": {"electrons_per_atom": 2.2, "centre_eV": -1.86, "lower_mark_eV": -5.2, "upper_mark_eV": -0.4}, "La 4f": {"electrons_per_atom": 0.1, "centre_eV": -1.46, "lower_mark_eV": -4.2, "upper_mark_eV": -0.2}, "Ni 3d": {"electrons_per_atom": 8.9, "centre_eV": -2.5, "lower_mark_eV": -4.5, "upper_mark_eV": -1.5}, "Ir 5d": {"electrons_per_atom": 8.2, "centre_eV": -3.33, "lower_mark_eV": -5.6, "upper_mark_eV": -1.5}, "Al 3p": {"electrons_per_atom": 2.1, "centre_eV": -4.0, "lower_mark_eV": -8.1, "upper_mark_eV": -0.9}}, "states_at_the_fermi_level_per_eV_per_atom": 0.39, "mean_states_per_eV_per_atom_in_ranges_from_the_fermi_level": {"−1.5 to 0 eV": 0.45, "−0.3 to 0 eV": 0.29, "0 to 0.3 eV": 0.49, "0 to 1.5 eV": 0.48}, "shares_at_the_fermi_level_percent": {"Al 3p": 29, "La 5d": 24, "Ir 5d": 22, "Ni 3d": 10, "La 4f": 3, "the rest": 12}, "states_at_the_fermi_level_per_eV_per_atom_of_its_element": {"La 5d": 0.76, "La 4f": 0.1, "Ni 3d": 0.3, "Ir 5d": 0.35, "Al 3p": 0.23}}, "structure": {"cell": {"a": 4.183, "c": 27.035}, "sites": [["La", "3a", 0, 0, 0], ["Ni", "3b", 0, 0, 0.5], ["Ir", "6c", 0, 0, 0.2282], ["Al", "6c", 0, 0, 0.1341], ["Al", "6c", 0, 0, 0.4103]], "relaxed_in": "r²SCAN", "starting_structure": "a calculated one from the Alexandria database"}, "ground_state": {"method": "r²SCAN", "program": "our DFT code", "energy_above_hull_meV_per_atom": 45, "magnetic_order": "none"}, "notes_on_the_results": {"notes": ["Within 1.5 eV of the Fermi level the density of states, per eV and atom and averaged over about 0.1 eV, is highest (0.80) at the lower end of that range. Within 1.5 eV of the Fermi level it is lowest (0.28) at −0.15 eV."]}, "run_times": {"this_property": ["Our DFT code, r²SCAN single point with density of states (8 atoms, 10×10×10 k-mesh, 18×18×18 k-mesh for the density of states): 22 s on 16 vCPUs (AMD EPYC)."]}}